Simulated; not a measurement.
{"formula": "Sn2MoO6", "space_group": "P321", "property": "magnetic ground state among collinear orders", "method": {"name": "r²SCAN+U (U = 2.7 eV on Mo)", "program": "dft", "known_error": "On oxides and halides with a U in our tests, it told rightly whether a magnet has a net moment or is an antiferromagnet in 158 of 184, missed measured ordered moments by 0.3 μB on average, and gave an order to 10 of 11 that really have none. Its competing phases and elements may have used one too. Put on one zero, their energies agreed within 0.13 meV per atom in nine of ten, but about one magnetic run in fifty ended in another state."}, "notes": ["The moments are spins alone, and a site's is that within a sphere whose radius is about 0.4 of its atom's shortest bond. That holds only a third to three quarters of a 4d or 5d ion's spin.", "A label such as Mo1 counts that element's sites, in the structure's order.", "The values with spin–orbit coupling rest on a further run, with no atom moved and the spins started along c. All the others leave it out.", "The gap in r²SCAN+U may be too narrow, but a U on Mo or W can also open a gap in a crystal that is really a metal."], "caution": "Some of these results are doubtful; see the notes after them.", "values": {"magnetic_order": "antiferromagnetic", "kind_of_order_is_decided_in_this_method": true, "net_moment_μB_per_formula_unit": 0.0, "site_moments_μB": {"Mo1": [1.12, -1.12], "Mo2": [1.13, -1.13]}, "with_spin_orbit": {"sizes_of_spin_moments_μB": {"Mo": 1.12}}, "without_it_on_the_same_k_points": {"sizes_of_spin_moments_μB": {"Mo": 1.13}}, "list_of_orders": [{"order": "the ground state's order (spins opposed in all of the Mo1–Mo1 pairs at 4.59 Å, all of the Mo2–Mo2 pairs at 5.17 Å, none of the Mo1–Mo2 pairs at 5.65 Å and all at 5.66 Å)", "energy_meV_per_magnetic_atom": -10.6}, {"order": "spins opposed in none of the Mo1–Mo1 pairs at 4.59 Å, all of the Mo2–Mo2 pairs at 5.17 Å, half of the Mo1–Mo2 pairs at 5.65 Å and half at 5.66 Å", "energy_meV_per_magnetic_atom": -9.7}, {"order": "spins opposed in all of the Mo1–Mo1 pairs at 4.59 Å, all of the Mo2–Mo2 pairs at 5.17 Å, all of the Mo1–Mo2 pairs at 5.65 Å and none at 5.66 Å", "energy_meV_per_magnetic_atom": -9.7}, {"order": "parallel spins", "energy_meV_per_magnetic_atom": 0}]}, "structure": {"cell": {"a": 8.951, "c": 4.589}, "sites": [["Sn", "3e", 0.3575, 0, 0], ["Sn", "3f", 0.6921, 0, 0.5], ["Mo", "1a", 0, 0, 0], ["Mo", "2d", "1/3", "2/3", 0.496], ["O", "6g", 0.0998, 0.2216, 0.2317], ["O", "6g", 0.1127, 0.5729, 0.2588], ["O", "6g", 0.2173, 0.4452, 0.7332]], "relaxed_in": "r²SCAN+U (U = 2.7 eV on Mo)", "starting_structure": "a calculated one from the Alexandria database"}, "ground_state": {"method": "r²SCAN+U", "program": "dft", "energy_above_hull_meV_per_atom": 88}, "notes_on_the_results": {"notes": ["By their coarse meshes of k-points, the list's energies can be several meV off.", "Another structure of this formula, one from Alexandria in space group P4_2/mnm, lies 71 meV per atom below the crystal.", "Spins are opposed in all of the Mo1–Mo1 pairs at 4.59 Å and in all of the Mo2–Mo2 pairs at 4.59 Å.", "This is the lowest state found from 11 collinear starts. The list's distances and energies, per Mo, are from rougher runs with fewer k-points, on the structure relaxed from parallel spins. With the full k-points, and relaxed only where that promised a gain, this state lies 10.6 meV per Mo below parallel spins. Relaxing this order promised next to no gain, so its structure is the one to which the parallel start relaxed. The list leaves out further states, from −9.1 up.", "The electrons with a U may settle in several states, and this is the lowest that a search found in this cell."]}}